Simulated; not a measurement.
{"formula": "MnRhZn", "space_group": "Cm", "property": "electric field gradients and quadrupole couplings", "method": {"name": "r²SCAN", "program": "dft", "known_error": "In our tests on 74 crystals, none a known magnet or with a U, 83 quadrupole couplings lay typically 10% from the measured ones, but small ones can be far off, and in four salts with nearly degenerate d orbitals Fe's Mössbauer splittings were mostly 1.6 to 3 times too large."}, "notes": ["The gradients are for atoms at rest. Vzz is the tensor's principal value of largest size. A coupling is the size of eQVzz/h, for the isotope's tabulated quadrupole moment Q (Stone, IAEA, INDC(NDS)-0833, 2021).", "The gradients are those of the magnetic state, whose order, uneven filling of the orbitals or slight distortion can give a site a gradient or an asymmetry that the structure's symmetry forbids. Where it makes a site's atoms differ, the largest is given. An NQR line leaves out the hyperfine field of that order, which would split it.", "The remaining notes are on the crystal's structure and ground state.", "The crystal's structure is within 0.1 Å of space group Imm2.", "r²SCAN can give a metal moments that are too large, or that the real one lacks, and can choose the wrong order.", "r²SCAN's large moments on Mn made several metals' volumes over 5% too large in our tests."], "caution": "Some of these results are doubtful; see the notes after them.", "structure": {"cell": {"a": 8.547, "b": 3.568, "c": 2.858, "beta": 108.78}, "sites": [["Mn", "2a", 0, 0, 0], ["Rh", "2a", 0.3398, 0, 0.329], ["Zn", "2a", 0.6751, 0, 0.6686]], "relaxed_in": "r²SCAN", "starting_structure": "a calculated one from the Alexandria database"}, "values": {"sites": {"Mn": {"Vzz_1e21_V_per_m2": 1.32, "asymmetry": 0.37, "Vzz_axis": "towards a neighbouring Mn", "isotope": "55Mn", "quadrupole_coupling_size_MHz": 10.6, "highest_NQR_line_MHz": 3.09}, "Rh": {"Vzz_1e21_V_per_m2": -5.44, "asymmetry": 0.39}, "Zn": {"Vzz_1e21_V_per_m2": 2.74, "asymmetry": 0.61, "isotope": "67Zn", "quadrupole_coupling_size_MHz": 8.09, "highest_NQR_line_MHz": 2.28}}}, "ground_state": {"method": "r²SCAN", "program": "dft", "energy_above_hull_meV_per_atom": 0, "magnetic_order": "antiferromagnetic"}, "notes_on_the_results": {"notes": ["By Löwdin's projections, Mn's d orbitals hold 5.60 electrons, and dxy + dx²−y² − (dxz + dyz)/2 − dz² is +0.03, with z along the axis of Vzz. These counts move charge from anions to cations, so they compare only between sites with like neighbours, and to about 0.03 electron. A positive imbalance makes Vzz more positive, but uneven p orbitals, which aren't counted, often outweigh it.", "At Rh and Zn, a coarser mesh of k-points may change the gradient by up to a quarter, or by 0.04 × 10²¹ V/m² where it is small.", "The remaining notes are on the crystal's structure and ground state.", "The crystal's relaxation began in space group I4mm with 3 atoms in the primitive cell, and didn't keep that symmetry.", "Against the structure on which the magnetic orders were first compared, the lowest one's relaxation strains the crystal by up to 12.4%."]}, "run_times": {"this_property": ["r²SCAN single point with electric field gradients, 2 runs (6 atoms, spin-polarised): 86 s (2,304 k-points) and 3.2 min (5,082 k-points) on 16 vCPUs (AMD EPYC).", "r²SCAN single point (6 atoms, 3,200 k-points, spin-polarised): 2.4 min on 16 vCPUs (AMD EPYC).", "Together these used 1.9 vCPU-hours."]}}